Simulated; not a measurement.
{"formula": "C9H20N4", "space_group": "Cmc2_1", "property": "Bader charges", "method": {"name": "r²SCAN+rVV10, with Bader's analysis of the density", "program": "our DFT code", "known_error": "In our tests on over 100 crystals, our DFT code's and VASP's mean charges of an element differed by 0.01 e in the median, and by about 0.3 e at most, in perchlorates, where our DFT code's match a calculation with all the electrons."}, "notes": ["Sites are numbered by element in the order of the structure's list, and are given only where an element's atoms differ by 0.05 e or more.", "A Bader charge is not an oxidation state: in a salt it's usually smaller, and in an alloy it also counts how the atoms share the space.", "Our own script averages the atoms' charges, and gives any maximum of the density on a bond between two like atoms of a non-metal or metalloid to those atoms.", "The remaining notes are on the crystal's structure and ground state.", "r²SCAN makes azides too stable beside N₂. So an azide can seem stable though the real one would release energy by giving off N₂.", "In a crystal of molecules, the gap in r²SCAN+rVV10 was typically 35 to 45% narrower than by G₀W₀ in our tests."], "structure": {"cell": {"a": 9.436, "b": 11.067, "c": 9.773}, "sites": [["C", "4a", 0, 0.153, 0], ["C", "8b", 0.1324, 0.198, 0.0737], ["C", "8b", 0.1397, 0.3357, 0.0834], ["C", "8b", 0.1689, 0.3954, 0.9457], ["C", "8b", 0.2528, 0.3752, 0.1856], ["H", "4a", 0, 0.0541, -0.002], ["H", "4a", 0, 0.1824, 0.893], ["H", "4a", 0, 0.3505, 0.2456], ["H", "4a", 0, 0.4738, 0.144], ["H", "8b", 0.1062, 0.3594, 0.8617], ["H", "8b", 0.1338, 0.1612, 0.1778], ["H", "8b", 0.1514, 0.4928, 0.9514], ["H", "8b", 0.1436, 0.1549, 0.6498], ["H", "8b", 0.2289, 0.1669, 0.0232], ["H", "8b", 0.2336, 0.3355, 0.2861], ["H", "8b", 0.2195, 0.1199, 0.4212], ["H", "8b", 0.2458, 0.0264, 0.6951], ["N", "4a", 0, 0.2726, 0.4161], ["N", "4a", 0, 0.3201, 0.5238], ["N", "4a", 0, 0.3655, 0.6326], ["N", "4a", 0, 0.379, 0.1439]], "relaxed_in": "r²SCAN+rVV10", "starting_structure": "a measured one from the Crystallography Open Database"}, "values": {"mean_charges_e": {"C": 0.05, "H": 0.07, "N": -0.48}, "charges_of_unlike_sites_e": {"C1": 0.02, "C2": 0.01, "C3": 0.3, "C4": -0.05, "C5": -0.04, "H1": 0.01, "H2": 0.01, "H3": 0.48, "H4": 0.49, "H5": 0.05, "H6": 0.01, "H7": 0.01, "H8": 0.04, "H9": 0.02, "H10": 0.03, "H11": 0.04, "H12": 0.02, "N1": -0.28, "N2": -0.27, "N3": -0.29, "N4": -1.1}, "mean_basin_volumes_Å3": {"C": 8.3, "H": 6.0, "N": 13.6}}, "ground_state": {"method": "r²SCAN+rVV10", "program": "our DFT code", "energy_above_hull_meV_per_atom": 129, "magnetic_order": "none"}, "notes_on_the_results": {"notes": ["The basins leave out 3% of the cell, where the density is under 0.001 electrons per bohr³.", "The remaining notes are on the crystal's structure and ground state.", "Its volume ends 5% smaller than in the measured structure from which it began. The calculation leaves out thermal and zero-point expansion."]}, "run_times": {"this_property": ["Our DFT code, r²SCAN+rVV10 single point with Bader charges (66 atoms, 96 k-points): 30 s on 16 vCPUs (AMD EPYC)."]}}